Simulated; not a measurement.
{"formula": "Sr6Au5Sn", "space_group": "Immm", "property": "plasma frequency and Fermi velocity", "method": {"name": "r²SCAN", "program": "The DFT code and BoltzTraP2 26.3.1", "known_error": "In our tests on 28 metals, its plasma frequencies missed the measured ones by 13% in the median and were mostly too high, most of all in the magnets Fe and FeSn, at 1.7 and 2.6 times the measured."}, "notes": ["BoltzTraP2 interpolated the bands from 1874 irreducible k-points. The sums over the Fermi surface are at 300 K, without spin–orbit coupling. The plasma frequency is Drude's, unscreened. All electrons are taken to have one mean free path λ, which isn't calculated. Correlations that make electrons heavier are left out."], "values": {"plasma_frequency_eV": 3.63, "rms_fermi_velocity_1e5_m_per_s": 5.12, "resistivity_times_mean_free_path_1e-16_ohm_m2": 20.6, "lowest_plasma_frequency_eV": 3.28, "highest_plasma_frequency_eV": 3.92, "resistivity_times_mean_free_path_along_best_axis_1e-16_ohm_m2": 17.8, "resistivity_times_mean_free_path_along_worst_axis_1e-16_ohm_m2": 25.2}, "structure": {"cell": {"a": 5.395, "b": 7.81, "c": 16.316}, "sites": [["Sr", "4g", 0, 0.242, 0], ["Sr", "8l", 0, 0.2524, 0.3314], ["Au", "2b", 0, 0.5, 0.5], ["Au", "4i", 0, 0, 0.1669], ["Au", "4j", 0.5, 0, 0.336], ["Sn", "2c", 0.5, 0.5, 0]], "relaxed_in": "r²SCAN", "starting_structure": "a calculated one from the Alexandria database"}, "ground_state": {"method": "r²SCAN", "program": "dft", "energy_above_hull_meV_per_atom": 67, "magnetic_order": "none"}, "notes_on_the_results": {"notes": ["The plasma frequency is 3.92 eV along a, 3.65 along b and 3.28 along c, with a root mean square of 3.63. On their own k-mesh, these sums have 0.55 states per eV and atom at the Fermi level.", "The resistivity times λ is 17.8 × 10⁻¹⁶ Ω m² along a, 20.1 along b and 25.2 along c, with a harmonic mean of 20.6."]}, "run_times": {"this_property": ["r²SCAN single point with band energies, 10 runs (12 atoms, 135 k-points): from 10 s (bands at 48 k-points) to 58 s (bands at 320 k-points) on 16 vCPUs, summing to 6.1 min.", "BoltzTraP2, band interpolation and Boltzmann transport, 5 runs (12 atoms, 6 bands): from 4 s (48 irreducible k-points) to 21 s (1,874 irreducible k-points) on 4 vCPUs (AMD EPYC), summing to 42 s.", "Together these used 1.7 vCPU-hours."]}}